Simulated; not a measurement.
{"formula": "RaLa2Mn2O7", "space_group": "I4/mmm", "property": "magnetocrystalline anisotropy and orbital moments", "method": {"name": "r²SCAN with spin–orbit coupling, by second variation with a local stand-in for r²SCAN's exchange–correlation kernel in the spins' response", "program": "dft", "known_error": "On 20 ferromagnetic metals in our tests, given their measured structures and orders, it had the measured easy direction for 15 and the anisotropy constant within a factor of two for 10, but another order can reverse its sign."}, "notes": ["These values belong to the calculated collinear order, which may well not be the real one, and another order would have others.", "The finest k-mesh has 2,304 points, with 98 empty bands and a smearing of 0.1 eV.", "An element's sites are numbered as they come in the structure.", "The remaining notes are on the crystal's structure and ground state.", "Nearly all the compounds of Ra from which the hull is built are copies of like elements' compounds, so a missing competing phase is likelier than usual.", "r²SCAN+U can choose the wrong magnetic order, or give one to a crystal that really has none."], "caution": "The crystal's structure or ground state is in some doubt; see the notes after the results.", "values": {"anisotropy_constant_MJ_per_m3": null}, "structure": {"cell": {"a": 3.972, "c": 20.803}, "sites": [["Ra", "2a", 0, 0, 0], ["La", "4e", 0, 0, 0.1824], ["Mn", "4e", 0, 0, 0.4006], ["O", "2b", 0, 0, 0.5], ["O", "4e", 0, 0, 0.2947], ["O", "8g", 0, 0.5, 0.1075]], "relaxed_in": "r²SCAN+U (U = 1.7 eV on Mn)", "starting_structure": "a guess, made by putting other elements into another crystal's structure, with its cell estimated from like compounds, by learned potentials and a fit to DFT's volumes"}, "ground_state": {"method": "r²SCAN+U", "program": "dft", "energy_above_hull_meV_per_atom": 8, "magnetic_order": "ferromagnetic", "kind_of_order_is_decided_in_this_method": false}, "notes_on_the_results": {"notes": ["None of the figures below is given as a value, since it is an oxide or a halide that comes out as a metal, which is often false and then spoils the anisotropy.", "Spin–orbit coupling is added to the collinear state by second variation. In r²SCAN the spin moments within atomic spheres are Mn 3.42 μB. This calculation leaves out the U, so its moments and gap differ from the ground state's. The net spin moment gives μ₀M = 0.57 T.", "The easy axis comes out as c. Spins at right angles to it, along a, cost 0.099 meV per magnetic atom more, so K = 0.193 MJ/m³, to within about 0.004 from the k-points and their smearing.", "Orbital moments within atomic spheres, in second variation, with the spins along c and then along a, and positive where parallel to the atom's spin: Mn −0.012 and −0.009; O1 −0.002 and 0.002 μB.", "The remaining notes are on the crystal's structure and ground state.", "The magnetic order is undecided, since the lowest states are too close to rank with confidence.", "The Mn ions lie on a symmetry axis and, by a rough count from the net moment, may have their d level partly filled, and no run started from a Jahn–Teller distortion that alternates from ion to ion. So r²SCAN+U could have missed a gap that needs such a distortion, or an order of the orbitals or charges.", "The crystal comes out as a metal with its U, which suits insulators: a U favours moments, and an order of charges or orbitals that would open a gap can be missed."]}, "run_times": {"this_property": ["r²SCAN single point with force-theorem magnetic anisotropy, 2 runs (12 atoms, 288 k-points, spin-polarised): 57 s and 2.0 min (2,304-point k-mesh for the non-self-consistent bands) on 16 vCPUs (Intel Xeon).", "pymatgen, Ewald sums of magnetic dipoles: 1 s on 4 vCPUs (AMD EPYC).", "Together these used 47 vCPU-minutes."]}}